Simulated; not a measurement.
{"formula": "Ca3BiAs", "space_group": "Pmmn", "property": "spin–orbit splittings at the band edges", "method": {"name": "r²SCAN with spin–orbit coupling", "program": "dft", "known_error": "In our tests on 11 semiconductors with no atom heavier than tellurium, r²SCAN's split-off energies were typically 5% under the measured ones (in Carrier and Wei, arXiv:cond-mat/0403409), while its gaps are usually too narrow, and its spin splittings have had only one test against measurement (Sakano et al., arXiv:1205.3005)."}, "notes": ["The bands, and so the gap, were made self-consistent with spin–orbit coupling, with no atom moved.", "The crystal has an inversion, which with time reversal keeps every level twofold, so no band's spins are split.", "The remaining notes are on the crystal's structure and ground state.", "Without spin–orbit coupling, the gap in r²SCAN+rVV10 of a compound of Pb, Bi or Po can be far wider than the real one, as it is in PbTe and Bi₂Te₃.", "With spin–orbit coupling a gap in r²SCAN+rVV10 is usually too narrow, so it needn't be nearer the real one than the gap without."], "structure": {"origin_choice": 2, "cell": {"a": 4.583, "b": 7.231, "c": 9.14}, "sites": [["Ca", "2a", 0.25, 0.25, 0.0728], ["Ca", "4e", 0.25, 0.0098, 0.6611], ["Bi", "2b", 0.25, 0.75, 0.1514], ["As", "2a", 0.25, 0.25, 0.3951]], "relaxed_in": "r²SCAN+rVV10", "starting_structure": "a calculated one from the Alexandria database"}, "values": {"r²SCAN_gap_without_the_coupling_eV": 0.99, "r²SCAN_gap_with_the_coupling_eV": 0.75, "valence_top_at": "Γ", "conduction_bottom_at": "Γ", "valence_spin_splitting_meV": 0, "valence_spin_splitting_coefficient_α_eV_Å": 0, "conduction_spin_splitting_meV": 0, "conduction_spin_splitting_coefficient_α_eV_Å": 0}, "ground_state": {"method": "r²SCAN+rVV10", "program": "dft", "energy_above_hull_meV_per_atom": 0, "magnetic_order": "none"}, "notes_on_the_results": {"notes": ["Without the coupling, neither edge is a threefold level that lies clear of the other bands, so no split-off energy is given."]}, "run_times": {"this_property": ["r²SCAN single point, 2 runs (10 atoms): 8 s (36 k-points) and 17 s (120 k-points) on 4 vCPUs (AMD EPYC).", "r²SCAN single point with band energies (10 atoms, 90 k-points, bands at 104 k-points): 16 s on 16 vCPUs (AMD EPYC).", "r²SCAN single point with band energies (10 atoms, 90 k-points, bands at 4 k-points): 14 s on 4 vCPUs (AMD EPYC).", "r²SCAN+SOC single point with band energies (10 atoms, 48 k-points, with a search for the band edges over many further k-points): 35 s on 16 vCPUs (Intel Xeon).", "Together these used 16 vCPU-minutes."]}}